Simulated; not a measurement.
{"formula": "RbLaPuBr6", "space_group": "P-31c", "property": "refractive index and optical absorption", "method": {"name": "r²SCAN+rVV10 by independent particles, moved to HSE06's gap, without excitons, local fields, phonons or spin–orbit coupling", "program": "dft", "known_error": "In our test on PbTe, whose gap spin–orbit coupling nearly closes, this method falsely made it a solar cell of 28% efficiency."}, "notes": ["Spin–orbit coupling, which is left out, splits a partly filled f shell, and may change the gap and this spectrum markedly.", "The onsets share the error of HSE06's gap. We have no test on such magnets, and in our tests on four magnetic dioxides of actinides HSE06 missed the measured gap by 0.3 eV on average.", "The remaining notes are on the crystal's structure and ground state.", "A partly filled 5f shell has several states in r²SCAN, and a calculation can end in one that is up to 0.1 eV per atom above the lowest, with another gap and another ranking of the magnetic orders.", "r²SCAN puts the filled 5f levels of plutonium too high and the empty ones too low, so the real gap may be much wider than r²SCAN's, as it was by 1.5 to 2 eV in our tests of three dioxides.", "The ground state's two gaps alone don't show whether spin–orbit coupling has inverted the bands.", "With spin–orbit coupling a gap in r²SCAN+rVV10 is usually too narrow, unless the bands are inverted, so it needn't be nearer the real one than the gap without.", "r²SCAN+rVV10 can choose the wrong magnetic order, or give one to a crystal that really has none."], "caution": "Some of these results are doubtful; see the notes after them.", "values": {"refractive_index_at_long_wavelengths": 1.9, "electronic_permittivity": 3.61, "refractive_index_at_589_nm": 1.9, "refractive_index_at_589_nm_by_polarisation": {"across c": 2.02, "along c": 1.76}, "birefringence_at_long_wavelengths": 0.203, "birefringence_at_589_nm": 0.258, "abbe_number": null, "onset_of_direct_absorption_at_1_per_μm_eV": 1.6, "onset_above_band_gap_eV": 0.01, "onset_of_direct_absorption_at_10_per_μm_eV": 1.65, "direct_absorption_at_589_nm_per_μm": 15, "efficiency_of_an_ideal_solar_cell_0.5_μm_thick_by_direct_absorption_percent": 28.2}, "structure": {"cell": {"a": 7.729, "c": 13.88}, "sites": [["Rb", "2b", 0, 0, 0], ["La", "2c", "1/3", "2/3", 0.25], ["Pu", "2d", "2/3", "1/3", 0.25], ["Br", "12i", 0.0024, 0.3725, 0.1284]], "relaxed_in": "r²SCAN+rVV10", "starting_structure": "a calculated one from the Alexandria database"}, "ground_state": {"method": "r²SCAN+rVV10", "program": "dft", "energy_above_hull_meV_per_atom": 74, "magnetic_order": "ferromagnetic", "kind_of_order_is_decided_in_this_method": false}, "notes_on_the_results": {"notes": ["Spin–orbit coupling takes much of r²SCAN+rVV10's gap, so this spectrum, which lacks it, may be far from the real one.", "Every transition is moved up by 1.08 eV, which makes the least direct gap 1.60 eV, as in HSE06. That is also its band gap, to within 0.02 eV.", "The transition across r²SCAN+rVV10's least direct gap, at M, is weak: its Kane energy 2|p|²/m is 0.01 eV, as a mean over polarisations (0.02 across c and 0.00 along c). Several states lie at each end, and the Kane energy is summed over those at one end. No transition at that point up to 3.0 eV higher has a mean Kane energy of 1 eV. But absorption is strong just above that gap, so the transition across the least direct gap doesn't describe the edge.", "The polarisations' onsets lie close together: their spread, from where one reaches 1 per μm to where all do, is 0.03 eV.", "Up to 9 eV, the mean ε₂, smoothed by 0.1 eV, has 5 peaks, of which the lowest in energy and the most prominent are 1.7 at 1.7 eV, 2.4 at 2.2 eV, 4.0 at 6.8 eV and 4.7 at 8.6 eV.", "Light of 589 nm lies above the direct gap, so the index there is the real part of a complex one, which we haven't tested and which can change fast with the wavelength. The mean index doesn't rise from 656 nm to 486, where it is 1.98 and 1.81, so it has no Abbe number.", "Sunlight (AM1.5G) offers 25.8 mA/cm² above the band gap of 1.59 eV, of which a film 500 nm thick on a mirror, with no reflection at its front, absorbs 23.7. With only the radiative loss of a perfect absorber with that gap, a film's efficiency would be 28.2%. That is as uncertain as the absorption near the edge.", "The shift exceeds the gap that it corrects, so the strength of the absorption near the edge is uncertain. Where that absorption is strong, the index is uncertain too, even at long wavelengths. In a magnet one shift for all transitions is crude, and those within an ion's own shell, which colour many such crystals, are missing. With Pu, spin–orbit coupling could lower the edge by anything from almost nothing to about 1.2 eV, and no value from this spectrum is corrected for that. If p, d or f levels of Pu form a band edge, spin–orbit coupling mixes them, which can brighten a weak or forbidden transition, though not one that parity forbids. r²SCAN+rVV10 misplaces the f levels of La and Pu, so the transitions from or to them are unreliable.", "The remaining notes are on the crystal's structure and ground state.", "The ground state's moments on plutonium are the spins alone, without the orbital moments that spin–orbit coupling brings. The real moments on plutonium, and their order, may be quite different, or they may vanish.", "The magnetic order is undecided, since the lowest states are too close to rank with confidence. The spins lie 7.7 Å or more apart and hardly couple, so they would be paramagnetic at all but the lowest temperatures."]}, "run_times": {"this_property": ["HSE06 single point with band energies (18 atoms, 12 k-points, bands at 2 k-points, spin-polarised): 6.2 min on 16 vCPUs (Intel Xeon).", "HSE06 single point with band energies (18 atoms, 12 k-points, bands at 2 k-points, spin-polarised): 2.7 min on 32 vCPUs (Intel Xeon).", "PBEsol+U single point, 2 runs (18 atoms, 2×2×2 k-mesh, spin-polarised): 26 to 27 s each on 4 vCPUs (Intel Xeon).", "PBEsol+U search for the lowest filling of the orbitals (18 atoms, 2×2×2 k-mesh, spin-polarised, light settings): 56 s on 4 vCPUs (Intel Xeon).", "r²SCAN+rVV10 single point with independent-particle optics, 2 runs (18 atoms, 75 k-points, spin-polarised): 75 s (1 k-point for the optics, 80 empty bands) and 23 min (168 empty bands, k·p interpolation between the k-points) on 16 vCPUs (Intel Xeon).", "Together these used 9.7 vCPU-hours."]}}